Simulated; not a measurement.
{"formula": "Ti6PdZn", "space_group": "Pm-3", "property": "altermagnetism and spin splitting", "method": {"name": "r²SCAN", "program": "dft", "known_error": "Its classing of a given order agreed with a second analysis for all 137 antiferromagnets in our tests, so it is as sure as the calculated order and structure."}, "notes": ["In the calculated order, spins are parallel out to 2.50 Å, and opposed in all of the Ti–Ti pairs at 2.55 Å and in half at 3.09 Å. The real crystal's pattern can be another."], "caution": "The crystal's structure or ground state is in some doubt; see the notes after the results.", "values": {"is_altermagnet": false, "largest_spin_moment_within_a_sphere_μB": 0.4}, "structure": {"cell": {"a": 5.05}, "sites": [["Ti", "6f", 0.2526, 0, 0.5], ["Pd", "1a", 0, 0, 0], ["Zn", "1b", 0.5, 0.5, 0.5]], "relaxed_in": "r²SCAN", "starting_structure": "a calculated one from the Open Quantum Materials Database"}, "ground_state": {"method": "r²SCAN", "program": "dft", "energy_above_hull_meV_per_atom": 10, "magnetic_order": "antiferromagnetic"}, "notes_on_the_results": {"notes": ["It isn't an altermagnet, since a translation takes one spin's atoms to the other's, which makes the two spins' bands the same at every k-point. None of the orders that were searched is one.", "The remaining notes are on the crystal's structure and ground state.", "DFT often gives a metal weak moments that the real one lacks, so this one's may not be real.", "In its magnetic order, a distortion strains the crystal by up to 0.3% and shifts atoms by up to 0.02 Å, which is averaged out in the structure that is given."]}}